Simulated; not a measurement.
{"formula": "Sr2GeSe4", "space_group": "Ama2", "property": "relaxed structure and formation energy", "method": {"name": "r²SCAN+rVV10", "program": "dft", "known_error": "On compounds with a large volume per atom in our tests, it missed measured formation enthalpies by 0.06 eV per atom and volumes by 1.7% on average. Its competing phases and elements may have used any of our builds. Put on one zero, their energies agreed within 0.13 meV per atom in nine of ten, but about one magnetic run in fifty ended in another state."}, "notes": ["A learned potential took the relaxation's first steps, and DFT finished it. No distortion of lower symmetry was looked for, except any that an order of spins or orbitals brings, so the crystal may be unstable against one.", "The hull is built from a list of measured and predicted phases of these elements, in the same method. Most of those were relaxed by a learned potential and then loosely by DFT, which in a few left the potential's cell as it was.", "A label such as Sr1 counts that element's sites, in the structure's order.", "The formation energy is relative to fcc Sr (ferromagnetic in r²SCAN+rVV10, unlike the real metal; the moments lower that metal by about 8 meV per Sr atom), diamond Ge and trigonal Se.", "The gap in r²SCAN+rVV10 is typically 20 to 30% too narrow, by our tests."], "values": {"formation_energy_eV_per_atom": -1.513, "energy_above_hull_meV_per_atom": 0, "cohesive_energy_eV_per_atom": 4.19, "band_gap_eV": 2.12, "gap_is_direct": true, "least_direct_gap_eV": 2.12, "density_g_per_cm3": 4.66, "volume_Å3_per_atom": 28.72, "magnetic_order": "none", "dimensions_of_bonding": 3, "is_polar": true, "nearest_neighbours_Å": {"Ge–Se": 2.36, "Sr–Se": 2.98}, "neighbours": {"Sr1": "8 Se at 3.03 to 3.55 Å [SrSe₈ triangular dodecahedron]", "Sr2": "7 Se at 2.98 to 3.52 Å [1 more Se at 4.17 Å]", "Ge": "4 Se (2 at 2.36, 1 at 2.37 and 1 at 2.38 Å) [GeSe₄ tetrahedron, angles 106 to 112°]", "Se1": "1 Ge at 2.38 Å and 3 Sr (1 at 2.98 and 2 at 3.03 Å)", "Se2": "1 Ge at 2.37 Å and 4 Sr (1 at 3.17, 2 at 3.19 and 1 at 3.31 Å)", "Se3": "1 Ge at 2.36 Å and 4 Sr at 3.12 to 3.55 Å"}, "shortest_distances_of_other_pairs_Å": {"Sr–Ge": 3.68}, "lowest_mixture_of_other_formulas": [{"formula": "Sr2Ge2Se5", "space_group": "P2_1/c", "share_of_atoms": 0.429, "formation_energy_eV_per_atom": -1.252, "structure_is_from": "the Materials Project"}, {"formula": "Sr2GeSe5", "space_group": "P2_12_12", "share_of_atoms": 0.381, "formation_energy_eV_per_atom": -1.338, "structure_is_by_analogy": true}, {"formula": "SrSe", "space_group": "Fm-3m", "share_of_atoms": 0.191, "formation_energy_eV_per_atom": -2.388, "structure_is_from": "the Materials Project"}], "energy_above_that_mixture_meV_per_atom": -12}, "measured": ["Measured at an unlisted temperature: a = 10.284 Å, b = 10.543 Å and c = 7.411 Å (Pocha et al., Zeitschrift für anorganische und allgemeine Chemie 629, 1379, 2003; COD 1536638). The relaxed volume is 0.1% larger. In the measured cell, the relaxed fractional coordinates put every atom within 0.04 Å of its measured place.", "Measured: band gap 2.0 eV (optical).", "Measured: density 4.66 g/cm³ (orthorhombic, calculated from lattice parameters).", "Measured: volume 28.70 Å³/atom (diffraction)."], "structure": {"cell": {"a": 10.277, "b": 10.537, "c": 7.426}, "sites": [["Sr", "4a", 0, 0, 0], ["Sr", "4b", 0.25, 0.1921, 0.4456], ["Ge", "4b", 0.25, 0.2749, 0.9635], ["Se", "4b", 0.25, 0.0763, 0.8119], ["Se", "4b", 0.25, 0.4312, 0.7342], ["Se", "8c", 0.0605, 0.2828, 0.1435]], "relaxed_in": "r²SCAN+rVV10", "before_relaxation": {"source": "a measured one from the Crystallography Open Database", "space_group": "Ama2", "cell": {"a": 10.284, "b": 10.543, "c": 7.411}, "sites": [["Sr", "4a", 0, 0, 0], ["Sr", "4b", 0.25, 0.1896, 0.4479], ["Ge", "4b", 0.25, 0.2745, 0.9623], ["Se", "4b", 0.25, 0.0762, 0.8117], ["Se", "4b", 0.25, 0.4297, 0.734], ["Se", "8c", 0.0619, 0.2818, 0.1421]]}}, "notes_on_the_results": {"notes": ["Through its 8 Se, Sr1 shares faces with 2 Sr, edges with 6 Sr and 2 Ge, and corners with 4 Sr and 4 Ge. Through its 7 Se, Sr2 shares faces with 2 Sr, edges with 4 Sr and 2 Ge, and corners with 6 Sr and 3 Ge. Through its 4 Se, Ge shares edges with 4 Sr, and corners with 7 Sr.", "Another structure of this formula, one built by analogy with a form of Ba₂GeSe₄, in space group P2_1/m, lies 13 meV per atom above the crystal.", "The relaxed crystal is itself among the listed phases, one from the Materials Project, and the Materials Project or the COD lists a sample in its space group.", "No moments survive from a start with parallel spins.", "The band gap is direct, at the zone-boundary point k = (0, 1, 0). Here k is in the reciprocal axes of the conventional cell."]}, "run_times": {"relaxation_and_ground_state": ["r²SCAN+rVV10 single point, 2 runs (14 atoms): 28 s (32 k-points, spin-polarised) and 36 s (96 k-points) on 4 vCPUs (AMD EPYC).", "r²SCAN+rVV10 relaxation (14 atoms, 32 k-points, 5 steps): 12 s on 16 vCPUs (AMD EPYC).", "r²SCAN+rVV10 single point with band energies (14 atoms, 32 k-points, bands at 54 k-points): 18 s on 16 vCPUs (AMD EPYC).", "r²SCAN+rVV10 single point with band energies (14 atoms, 32 k-points, bands at 8 k-points): 22 s on 4 vCPUs (AMD EPYC).", "Together these used 14 vCPU-minutes."]}}